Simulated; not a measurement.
{"formula": "GaGeSe", "space_group": "R-3m", "property": "effective masses", "method": {"name": "r²SCAN+rVV10 without spin–orbit coupling or phonons, as the bare bands' conductivity masses, averaged over each edge's carriers at 300 K", "program": "The DFT code and BoltzTraP2 26.3.1", "known_error": "In our tests against HSE06 with spin–orbit coupling, r²SCAN's mean masses were 8% off for the electrons of 12 semiconductors and 13% off for the holes of nine, which were mostly too light."}, "notes": ["A carrier's mass is the harmonic mean over directions.", "The distance to the next band is the least at one k-point, among the states within 0.1 eV of the edge.", "Coordinates of k are in the reciprocal axes of the conventional cell."], "caution": "The crystal's structure or ground state is in some doubt; see the notes after the results.", "values": {"electron_mass_mₑ": 0.11, "electron_masses_by_direction_mₑ": {"in the ab plane": 0.13, "along c": 0.088}, "electron_density_of_states_mass_mₑ": 0.1, "effective_density_of_conduction_states_at_300_K_per_cm3": 8.5e+17, "conduction_bottom_at": "zone-boundary point k = (0, 0, 1.5)", "distance_to_the_next_conduction_band_eV": 1.02, "hole_mass_mₑ": 0.26, "hole_masses_by_direction_mₑ": {"in the ab plane": 1.1, "along c": 0.1}, "hole_density_of_states_mass_mₑ": 0.53, "effective_density_of_valence_states_at_300_K_per_cm3": 9.6e+18, "valence_top_at": "zone-boundary point k = (0, 0, 1.5)", "distance_to_the_next_valence_band_eV": 0.03}, "structure": {"cell": {"a": 3.865, "c": 33.489}, "sites": [["Ga", "6c", 0, 0, 0.2519], ["Ge", "6c", 0, 0, 0.1796], ["Se", "6c", 0, 0, 0.382]], "relaxed_in": "r²SCAN+rVV10", "starting_structure": "a calculated one, made by putting other elements into a structure from the Materials Project or the Crystallography Open Database and relaxing it with the learned potential PET-OMat"}, "ground_state": {"method": "r²SCAN+rVV10", "program": "dft", "energy_above_hull_meV_per_atom": 8, "magnetic_order": "none"}, "notes_on_the_results": {"notes": ["The remaining notes are on the crystal's structure and ground state.", "At its size, the gap in r²SCAN+rVV10 is typically 20 to 40% too narrow, by our tests, and can be under half the real one."]}, "run_times": {"this_property": ["r²SCAN+rVV10 single point with band energies, 3 runs (6 atoms, 169 k-points): from 7 s (bands at 49 k-points) to 12 s (bands at 154 k-points) on 4 vCPUs (AMD EPYC), summing to 29 s.", "r²SCAN+rVV10 single point with band energies, 3 runs (6 atoms, 169 k-points): from 7 s to 9 s (both of those: bands at 320 k-points) on 16 vCPUs (AMD EPYC), summing to 24 s.", "BoltzTraP2, band interpolation and Boltzmann transport (6 atoms, 4 bands, 572 irreducible k-points): 24 s on 4 vCPUs (Intel Xeon).", "Together these used 9.9 vCPU-minutes."]}}